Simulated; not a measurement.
{"step": "CH3C(N)NH2* → CH3C(N)NH* + H*", "face": "Co(0001)", "about": "Part of a network of reactions for the thermal atomic layer deposition of Co on itself. The slab was cut from the crystal at rev-vdW-DF2's lattice (a = 2.478, c = 4.003 Å), and is 6.0 Å thick, with its lowest 50% of atoms held. It's a magnet in rev-vdW-DF2, with up to 1.7 μB on an atom, and the learned potentials that proposed its structures take no spin. In rev-vdW-DF2's tests of this slab with Cl, CO and an adatom, a finer k-mesh than the energies' moved an energy of adsorption by up to 0.02 eV (1.2%), a wider cell (where the site was the same) by 0.01 eV (0.7%), and more held layers by 0.02 eV (0.9%), where the percentages are of those energies' mean size. r²SCAN+rVV10 makes the clean slab a stronger magnet than rev-vdW-DF2 does (1.80 μB an atom against 1.67), and can stand apart on it: counted from CH₄ and H₂, it puts a C atom 0.67 eV higher, against at most 0.13 on the pure metals without spin.", "method": "Plane-wave PAW DFT in our DFT code. rev-vdW-DF2 made the structures and vibrations, from starts that learned potentials proposed, and r²SCAN+rVV10, optB88-vdW and RPBE are single points on those structures. optB88-vdW is close kin to rev-vdW-DF2, so their agreement shows little, and RPBE has no dispersion, so it binds large fragments too weakly. A star marks what is adsorbed. Each fragment is alone in its cell on a clean face, where a film that grows is crowded and rough. Energies are electronic, with no zero-point energy unless they say so. The slab is Co64, with its lowest 32 atoms held, in a cell of 0.85 nm² by 22.5 Å, with a dipole correction. Its k-mesh is 2×2 shifted for structures and 3×3 shifted for energies, which are extrapolated from a Gaussian smearing of 0.2 eV. Each energy had a search for lower electronic states. rev-vdW-DF2's also tested for a magnet, and the other methods have spin only where it found one. Wavenumbers are with the slab held still, so by the reduced mass the stretch of a bond to one of its atoms is too low, by up to about half where that atom is much the lighter. Reactants and products are each at their lowest found, and apart, from runs that aren't among those timed here. Atoms count as bonded within 1.22 times the sum of their covalent radii plus 0.1 Å, and hollows of different stacking aren't told apart.", "search": "The learned potential PET-MAD began 18 scans and 40 guesses with the bonds half made, and refined the lowest, which it also tried at 24 other places. Another learned potential climbed from 32 copies of the lowest tops. DFT tried 3 of the lowest paths, and a lower one may exist. Moves between sites and conformers are taken to be faster than the step. One calculator jumped between all these structures, which is the likely cause of any warning on its trajectory's energy.", "known_errors": ["Against 15 barriers of small molecules on Ru, Rh, Ir and NiAl, derived from measurements (three are those of functionals that match molecular beams, one of them RPBE), the mean absolute error was 0.41 eV (46% of the mean size) in rev-vdW-DF2, 0.50 (55%) in r²SCAN+rVV10, 0.35 (39%) in optB88-vdW and 0.16 (18%) in RPBE. On average rev-vdW-DF2 put the 7 from the gas 0.56 eV (77%) too low, the 5 splittings on the surface 0.29 eV (31%) too low and the 3 recombinations 0.28 eV (22%) too high. In rev-vdW-DF2, 29 differences between them of over 0.2 eV (0.87 on average) were 58% off, and 86% had the right sign. So rev-vdW-DF2 missed our pass mark (0.2 eV and 25%, with differences under 50% off and 85% right in sign). RPBE met it. Trends between faces are barely tested. No measured case had a halogen, a precursor or a large ligand, or was on Mo or a silicide.", "A random 162 steps were searched again on PET-MAD alone, about three times as hard and from another seed. In rev-vdW-DF2 its top was over 0.1 eV lower (about 14% of a typical barrier) in 24, and that much higher in 11. Only 10 of the lower ones were converged saddles that lead to the products, and those were at most 0.5 eV lower.", "As a test of the program alone, VASP made r²SCAN+rVV10 single points on the same structures for 1099 steps of smaller fragments without spin. Its barriers differed from our DFT code's by a mean 0.004 eV (0.6% of their mean size), and by at most 0.03."], "outcome": "The top is a saddle that was converged on DFT's forces, with a negative curvature along its mode. DFT relaxations from its two sides gave the structures before and after it. Those could stop at 0.05 eV/Å, so either may be a shelf and no true minimum.", "top_above_the_reactants_eV": {"rev-vdW-DF2": 1.01, "r²SCAN+rVV10": 1.09, "optB88-vdW": 1.09, "RPBE": 1.31, "range": "0.30 eV, 27% of their mean size (0.08 eV without RPBE)"}, "reaction_energy_eV": {"rev-vdW-DF2": -0.11, "r²SCAN+rVV10": -0.33, "optB88-vdW": -0.04, "RPBE": 0.21, "range": "0.54 eV, 313% of their mean size (0.29 eV without RPBE)", "signs": "differ, but only by RPBE's"}, "rates": {"about": "By transition-state theory, at kT/h over the highest in free energy of the top and the two sides, with no tunnelling, diffusion or count of equivalent paths. Where two fragments meet, a constant is per site, and is to be multiplied by both coverages. The adsorbate's atoms vibrate harmonically on a rigid slab, with imaginary modes and those under 50 cm⁻¹ raised to that, which understates the entropy of what is loosely bound.", "°C": [200, 300, 400], "forward": {"rev-vdW-DF2_zero_point_change_to_the_top_eV": -0.22, "rev-vdW-DF2_prefactor_over_the_top_at_300_°C_per_s": "1.2e+12", "log10_rate_constant_per_s": {"rev-vdW-DF2": [3.6, 5.2, 6.2], "r²SCAN+rVV10": [2.8, 4.4, 5.6], "optB88-vdW": [2.8, 4.4, 5.6], "RPBE": [0.4, 2.5, 4.0], "range": [3.2, 2.7, 2.2], "range_without_RPBE": [0.8, 0.8, 0.6]}}, "backward": {"rev-vdW-DF2_zero_point_change_to_the_top_eV": -0.09, "rev-vdW-DF2_prefactor_over_the_top_at_300_°C_per_s": "2.3e+13", "log10_rate_constant_per_s": {"rev-vdW-DF2": [2.3, 4.3, 5.7], "r²SCAN+rVV10": [-1.0, 1.6, 3.4], "optB88-vdW": [2.1, 4.2, 5.6], "RPBE": [2.5, 4.5, 5.8], "range": [3.5, 2.9, 2.4], "range_without_RPBE": [3.3, 2.7, 2.3]}}}, "in_rev-vdW-DF2": {"apart": {"CH3C(N)NH2*": "N to 3 Co", "CH3C(N)NH*": "C to 1 Co; N to 3 Co; N to 2 Co", "H*": "H to 3 Co"}, "along_the_path": {"before": {"eV_against_the_top_on_the_structures_mesh": -0.91, "parting_N7–H8_Å": 1.03, "bonded": "C to 1 Co; N to 3 Co; N to 1 Co"}, "top": {"eV_against_the_top_on_the_structures_mesh": 0.0, "parting_N7–H8_Å": 1.45, "bonded": "C to 1 Co; N to 3 Co; N to 1 Co; H to 1 Co"}, "after": {"eV_against_the_top_on_the_structures_mesh": -0.88, "parting_N7–H8_Å": 2.48, "bonded": "C to 1 Co; N to 3 Co; N to 2 Co; H to 3 Co"}}, "at_the_top": {"bonds_to_the_slab_Å": {"C5–Co(s)": [2.35], "N6–Co(s)": [1.89, 1.91, 1.98], "N7–Co(s)": [2.05], "H8–Co(s)": [1.75]}, "own_bonds_Å": {"C1–H2": 1.1, "C1–H3": 1.1, "C1–H4": 1.1, "C1–C5": 1.5, "C5–N6": 1.34, "C5–N7": 1.37, "N7–H9": 1.02}, "bader_charge_e": -0.77, "bader_charges_e": {"C1": 0.03, "H2": 0.04, "H3": 0.03, "H4": 0.03, "C5": 0.9, "N6": -1.17, "N7": -1.06, "H8": 0.06, "H9": 0.38}, "work_function_eV": {"clean": 5.21, "with_it": 4.12}, "d_band_centre_of_the_bonded_atoms_when_clean_eV": -1.39, "moment_of_the_cell_μB": {"clean": 106.89, "with_it": 105.66}, "largest_move_of_a_slab_atom_Å": 0.14, "wavenumbers_cm-1": "1275i 70 126 133 162 260 268 298 470 484 535 620 704 905 978 1002 1027 1159 1290 1348 1372 1422 1433 2935 3002 3049 3404", "structure_Å": "C1 0.00 0.00 3.37; H2 1.06 -0.25 3.22; H3 -0.09 1.08 3.54; H4 -0.37 -0.53 4.26; C5 -0.80 -0.43 2.17; N6 -0.31 -1.29 1.26; N7 -2.12 -0.07 2.06; H8 -2.78 -1.09 1.28; H9 -2.54 0.43 2.84; Co(s) -0.18 0.22 0.00; Co(s) -1.49 -2.03 -0.01; Co(s) 1.07 -1.98 0.13; Co(s) -2.70 0.21 0.12"}}, "run_times": ["a search for a fragment's poses with the learned potential PET-MAD (73 atoms): 621 s on 16 vCPUs (Intel Xeon).", "a search for a step's saddles with the learned potential PET-MAD (73 atoms): 773 s on 16 vCPUs (Intel Xeon).", "rev-vdW-DF2 search for a saddle and its ends in our DFT code, with the learned potential PET-MAD choosing the steps, 2 runs (73 atoms): 1,174 to 1,767 s each on 16 vCPUs (AMD EPYC, Intel Xeon).", "rev-vdW-DF2 relaxation of a slab in our DFT code (64 atoms): 82 s on 16 vCPUs (Intel Xeon).", "rev-vdW-DF2 single point on a slab in our DFT code, with a search for lower electronic states, 3 runs (64 to 73 atoms): 138 to 294 s each on 16 vCPUs (Intel Xeon).", "r²SCAN+rVV10 single point on a slab in our DFT code, with a search for lower electronic states, 2 runs (64 to 73 atoms): 241 to 910 s each on 16 vCPUs (AMD EPYC, Intel Xeon).", "optB88-vdW single point on a slab in our DFT code, with a search for lower electronic states, 2 runs (64 to 73 atoms): 277 to 511 s each on 16 vCPUs (Intel Xeon).", "RPBE single point on a slab in our DFT code, with a search for lower electronic states, 2 runs (64 to 73 atoms): 124 to 297 s each on 16 vCPUs (AMD EPYC, Intel Xeon).", "searches for saddles and their ends with a learned potential, and not DFT (73 atoms): 17 s on one shared H100.", "rev-vdW-DF2 force constants of an adsorbate by finite differences in our DFT code, 2 runs (73 atoms): 481 to 959 s each on 16 vCPUs (AMD EPYC)."]}